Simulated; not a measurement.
{"formula": "CsSbPo2", "space_group": "P2_1/c", "property": "point defect", "of": {"defect": "Po vacancy", "site": ["Po", "4e", 0.1449, 0.7564, 0.5354]}, "method": {"name": "DD-RSH-CAM supercell at one k-point, with the atoms held where r²SCAN+rVV10 left them after a search in PBEsol, and corrected for its size", "program": "VASP 6.6.1, with our DFT code for the band gap and the permittivities, and pydefect 0.10.1 for the correction", "known_error": "Seven anion vacancies' levels were 0.2 eV from measured ones on average."}, "notes": ["Only the nearest neighbours are listed, so longer bonds may be left out.", "The remaining notes are on the crystal's structure and ground state.", "Rough estimates, from structures that learned potentials relaxed, put some other structures of this formula higher, and DFT didn't calculate them.", "Nearly all the compounds of Po from which the hull is built are copies of like elements' compounds, so a missing competing phase is likelier than usual.", "The ground state's band edges weren't searched for again with spin–orbit coupling, so its gap with that may be too wide. The ground state's two gaps alone don't show whether spin–orbit coupling has inverted the bands.", "Without spin–orbit coupling, the gap in r²SCAN+rVV10 of a compound of Pb, Bi or Po can be far wider than the real one, as it is in PbTe and Bi₂Te₃.", "With spin–orbit coupling a gap in r²SCAN+rVV10 is usually too narrow, unless the bands are inverted, so it needn't be nearer the real one than the gap without."], "caution": "Some of these results are doubtful; see the notes after them.", "values": {"host_band_gap_eV": 0.84, "stable_charges": null, "transition_levels": [{"charges": "+2/0", "above_valence_band_eV": null, "below_conduction_band_eV": null}]}, "structure": {"cell": {"a": 7.769, "b": 11.117, "c": 8.245, "beta": 103.47}, "sites": [["Cs", "4e", 0.1905, 0.0479, 0.2784], ["Sb", "4e", 0.4099, 0.6716, 0.3715], ["Po", "4e", 0.1449, 0.7564, 0.5354], ["Po", "4e", 0.3229, 0.0782, 0.7883]], "relaxed_in": "r²SCAN+rVV10", "starting_structure": "a guess, made by putting other elements into another crystal's structure, with its cell estimated from like compounds, by learned potentials and a fit to DFT's volumes"}, "ground_state": {"method": "r²SCAN+rVV10", "program": "our DFT code", "energy_above_hull_meV_per_atom": 20, "magnetic_order": "none"}, "notes_on_the_results": {"notes": ["Charges from +2 to 0 were calculated, in a supercell of 48 atoms whose images lie 11.1 Å apart. There, at one mean-value k-point, away from Γ, VASP relaxed nine defect structures with PBEsol, and then, with r²SCAN+rVV10, the best at each charge that the defect held. A relaxation stops, often at its first step in the second functional, once it is predicted to gain under 4 meV more in the first or 8 meV in the second, and that gain is counted. One that runs out of steps may have up to 50 meV left. The size correction (after Kumagai and Oba) uses a static permittivity of 10 to 34 by axis. Of two sites it is on the one that is lowest at a charge of +2, by 0.09 eV in PBEsol. Its other charges were started only there, and on another site its levels may differ.", "VASP then ran DD-RSH-CAM on two of the defect's structures and on the perfect cell, with the atoms held. Those are the states that were stable in r²SCAN or might become so, and the hybrid hasn't tested any other charge. The valence-band top is the perfect cell's highest level, moved by r²SCAN's step from its k-point to the true top, and the gap of 0.8 eV is DD-RSH-CAM's by our DFT code. These values leave out spin–orbit coupling, which narrows the ground state's gap by 0.19 eV. DD-RSH-CAM's share of exact exchange falls from 100% at short range to 9% at long range, which is the inverse of the crystal's electronic permittivity, and is half way between at 0.4 Å.", "As the Fermi level rises through the gap, the defect's charge seems to go from +2 to 0. (+2/0) isn't settled: at a charge of +1, the search for a trapped electron found only one that has at most a quarter of its orbital on any one atom, and whose depth this method can't give. Such a carrier can still be a small polaron that one atom shares with its neighbours. By r²SCAN or r²SCAN+rVV10, with the self-interaction taken out, most that we examined had over two thirds of their orbital on seven atoms. Whatever that state's energy, the charges +2 and 0 cross 0.50 eV above the valence-band top and 0.35 eV below the conduction-band bottom. The charge of 0 may not be stable at all, since the state at a charge of +1 may lie lower. No negative state was found to be stable in the gap.", "Counting from the valence-band top, the study from r²SCAN+rVV10's energies, in HSE06's gap of 0.7 eV, has (+2/0) unsettled at 0.42 eV. Not all of that study's levels are settled.", "At a charge of +2, one Po atom nearby moves 1.2 Å towards the site, and then has 2 Sb at 2.84 to 3.29 Å and 1 Cs at 3.86 Å, while one other Po atom moves 0.8 Å away from the site. At a charge of 0, its 2 nearest Sb (at first 2.87 to 3.15 Å away) move by up to 0.3 Å outwards and 0.2 Å inwards.", "No run was made at a negative charge, since the search stops where PBEsol shows no level of the defect's own for more electrons, so such a state isn't ruled out."]}, "run_times": {"this_property": ["Our DFT code, r²SCAN DFPT permittivity and Born charges with their ground state, 2 runs (16 atoms): 25 min (60 k-points, 576-point k-mesh for the field's response in a reduced basis) and 75 min (224 k-points, 1,152-point k-mesh for the field's response in a reduced basis) on 32 vCPUs (Intel Xeon).", "Our DFT code, RPA@r²SCAN dielectric matrix at one q-point with its ground state (16 atoms, 1 k-point, 2,889 empty bands, 100 eV screening cutoff): 1.9 min on 16 vCPUs (Intel Xeon).", "Our DFT code, DD-RSH-CAM single point (16 atoms, 20 k-points): 5.8 min on 32 vCPUs (Intel Xeon).", "Our DFT code, DD-RSH-CAM's screened stand-in single point with band energies (16 atoms, 20 k-points, bands at 5 k-points): 6.3 min on 32 vCPUs (Intel Xeon).", "Our DFT code, r²SCAN single point (16 atoms, 12 k-points): 47 s on 4 vCPUs (Intel Xeon).", "Our DFT code, r²SCAN single point (16 atoms, 60 k-points): 35 s on 16 vCPUs (Intel Xeon).", "Our DFT code, r²SCAN single point with band energies, 3 runs (16 atoms, 45 k-points): from 19 s (bands at 4 k-points) to 62 s (bands at 100 k-points) on 16 vCPUs (Intel Xeon), summing to 2.1 min.", "Our DFT code, HSE06 single point with band energies (16 atoms, 20 k-points, bands at 5 k-points): 4.0 min on 32 vCPUs (AMD EPYC).", "Our DFT code, r²SCAN DFPT Γ-point phonons, permittivity and Born charges with their ground state (16 atoms, 60 k-points): 2.4 h on 16 vCPUs (Intel Xeon).", "pydefect, finite-size charge corrections, 14 runs: 2 to 7 s each on 4 vCPUs, summing to 40 s.", "Its runs, timed or not, include those on the perfect crystal, and the semilocal search for the defect's structures."]}}